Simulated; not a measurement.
{"material": "amorphous Hf₅₂Ta₄₈ oxide", "family": "optical oxide films and glasses", "design": {"base": "Ta", "second": "Hf", "second_percent": 52, "third": null, "third_percent": 0, "fourth": null, "fourth_percent": 0}, "nominal_atomic_percent": {"Hf": 16.05, "O": 69.14, "Ta": 14.81}, "method": "One cell of this glass, which learned potentials quenched from the melt and DFT then relaxed. One cell's values scatter about the glass's. Springs kept the hot anions from pairing. So fast a quench leaves more disorder than a real glass has, and the composition may really crystallise or unmix. VASP then calculated the cells in r²SCAN+rVV10 at one k-point, without spin. A learned potential proposes how the ions follow a strain or a field, and directions in which it slides are pinned. That can leave one cell's modulus a fifth too high. The moduli are Voigt's averages, an upper bound. Neighbours are counted within 1.32 times the cation's usual distance to its three nearest anions, and their means are over the cations. The mean bond length averages each kind of bond's median. The formation energy is from the elements' crystals and molecules, with no correction. The electrons' responses are plain r²SCAN's. The spectrum is of independent electrons on a finer mesh, with the empty bands raised by HSE06's shift. Tauc's line is fitted where α is 30,000 to 200,000 per cm, and no gap is given where it ends well below the cells' lowest transitions. The index is at 633 nm, from ε∞ in a finite field, with that spectrum's dispersion.", "check_against_measurements": {"summary": "Against measurements on dense films and bulk glasses of oxides and oxynitrides, this method's mean error, and its root-mean-square error in a change, were: density 1% low and 5% (45 cases); Young's modulus 18% low and 21% (29 cases); index 1% high and 3% (34 cases); dielectric constant κ 3% low and 37% (76 cases); Tauc gap 13% low and 23% (31 cases, and 1 with no value). Over amorphous materials of all sorts, they were 1% high and 2% for 50 bond lengths, and 1% high and 13% for 53 coordination numbers. No formation energy or thermal conductivity was compared.", "properties": {"density": {"bar": "met", "least_change_taken_as_resolved": "12%"}, "Young's modulus": {"bar": "missed, with an error in a change of 21% (23% among films), against a bar of 11% and 64% for predicting no change", "least_change_taken_as_resolved": "26%"}, "refractive index": {"bar": "missed, with an error in a change of 4.1% among films, against a bar of 3.5% and 19% for predicting no change", "least_change_taken_as_resolved": "7%"}, "dielectric constant κ": {"bar": "missed, with an error in a change of 37% (45% among films), against a bar of 15% and 90% for predicting no change", "least_change_taken_as_resolved": "57%"}, "Tauc gap": {"bar": "missed, with an error in a change of 23%, against a bar of 9% and 39% for predicting no change", "least_change_taken_as_resolved": "26%"}, "mean bond length": {"bar": "missed, with an error in a change of 2.7% among films, against a bar of 2% and 22% for predicting no change", "least_change_taken_as_resolved": "4%"}, "mean coordination number": {"bar": "missed, with an error in a change of 13% (15% among films), against a bar of 10% and 69% for predicting no change", "least_change_taken_as_resolved": "17%"}}}, "atoms_in_the_cell": {"Hf": 16, "O": 72, "Ta": 16}, "density_g_per_cm3": 8.642, "youngs_modulus_gpa": 138.672, "mean_coordination": 6.25, "mean_bond_length_angstrom": 2.044, "formation_energy_ev_per_atom": -3.356, "bulk_modulus_gpa": 128.076, "shear_modulus_gpa": 52.546, "failures": [], "structure_from_the_learned_potential": {"cubic_cell_side_angstrom": 11.012, "positions_angstrom": {"Hf": [[6.177, 7.258, 0.139], [2.735, 9.184, 10.851], [6.529, 1.646, 7.999], [6.99, 10.813, 5.374], [4.317, 7.88, 8.217], [2.232, 8.292, 5.551], [5.29, 3.521, 0.749], [2.278, 0.901, 1.91], [10.756, 7.987, 8.619], [7.753, 9.479, 8.267], [7.874, 7.046, 6.457], [2.937, 2.04, 9.967], [3.287, 5.871, 10.673], [3.936, 6.94, 2.63], [0.745, 6.472, 2.448], [0.214, 0.193, 9.425]], "O": [[8.223, 0.703, 6.788], [8.79, 7.708, 8.183], [5.19, 0.019, 4.312], [10.025, 7.686, 10.65], [6.245, 8.021, 7.785], [3.217, 1.319, 3.606], [0.542, 2.191, 10.203], [5.006, 6.556, 9.599], [3.669, 2.088, 0.918], [6.604, 3.138, 10.369], [10.281, 1.208, 4.902], [4.054, 7.786, 0.63], [5.748, 2.589, 2.905], [7.795, 9.157, 6.234], [2.203, 0.468, 8.539], [0.418, 10.687, 2.312], [0.97, 2.342, 2.478], [7.433, 4.089, 1.674], [5.066, 5.513, 1.054], [6.362, 5.715, 6.2], [9.389, 3.069, 3.053], [9.82, 3.648, 5.583], [10.179, 7.838, 2.433], [9.378, 4.174, 10.248], [2.04, 0.265, 10.953], [5.831, 10.791, 7.277], [1.438, 4.961, 10.465], [2.616, 7.435, 9.509], [6.951, 9.528, 3.732], [2.038, 3.16, 8.455], [8.098, 1.402, 1.072], [3.541, 10.201, 1.711], [10.921, 0.978, 7.57], [1.334, 2.618, 5.322], [4.618, 1.404, 8.99], [10.608, 3.461, 7.82], [1.321, 8.286, 1.191], [10.923, 5.834, 8.499], [3.771, 7.017, 6.341], [7.118, 8.913, 10.344], [8.396, 2.573, 8.276], [8.638, 9.487, 1.5], [4.807, 5.752, 3.864], [9.412, 9.419, 4.159], [4.072, 9.635, 9.271], [7.854, 6.978, 4.355], [3.482, 9.454, 6.731], [8.501, 5.206, 7.541], [10.325, 5.331, 1.457], [6.15, 10.682, 1.291], [7.915, 6.858, 1.457], [0.487, 4.927, 3.745], [0.837, 9.311, 9.932], [3.896, 3.921, 10.314], [1.278, 9.941, 4.905], [1.375, 4.954, 6.338], [4.055, 8.621, 3.828], [2.498, 5.874, 1.612], [0.979, 8.046, 7.018], [7.425, 0.27, 9.443], [7.441, 5.786, 10.262], [3.896, 3.677, 4.995], [3.859, 4.58, 7.25], [6.116, 1.878, 5.835], [6.157, 3.662, 7.935], [2.054, 7.136, 3.868], [3.564, 1.523, 6.413], [7.825, 0.993, 3.937], [5.954, 8.053, 2.147], [9.828, 9.877, 8.5], [9.88, 10.722, 10.932], [9.855, 6.692, 5.894]], "Ta": [[10.796, 10.588, 4.072], [2.509, 3.385, 6.649], [5.127, 9.802, 2.791], [3.808, 0.041, 7.673], [9.682, 1.998, 6.764], [10.536, 9.001, 0.785], [4.699, 2.001, 4.504], [8.639, 5.222, 0.789], [0.194, 3.965, 9.593], [7.715, 10.674, 0.247], [7.569, 4.273, 8.92], [0.13, 3.145, 3.926], [4.661, 5.45, 5.725], [10.538, 5.198, 6.697], [7.78, 2.288, 2.647], [8.147, 8.166, 3.027]]}}, "structure_relaxed_by_dft": {"cubic_cell_side_angstrom": 10.987, "positions_angstrom": {"Hf": [[6.173, 7.243, 0.134], [2.736, 9.169, 10.838], [6.512, 1.648, 7.981], [6.988, 10.777, 5.363], [4.299, 7.854, 8.188], [2.238, 8.269, 5.521], [5.284, 3.518, 0.769], [2.274, 0.901, 1.903], [10.745, 7.952, 8.606], [7.756, 9.458, 8.262], [7.856, 7.04, 6.446], [2.941, 2.046, 9.947], [3.288, 5.85, 10.642], [3.928, 6.914, 2.616], [0.75, 6.45, 2.431], [0.221, 0.2, 9.395]], "O": [[8.207, 0.691, 6.784], [8.775, 7.68, 8.181], [5.185, 0.017, 4.312], [10.002, 7.656, 10.626], [6.229, 8.005, 7.763], [3.175, 1.268, 3.623], [0.519, 2.171, 10.172], [5.006, 6.538, 9.567], [3.662, 2.087, 0.933], [6.591, 3.133, 10.344], [10.261, 1.236, 4.873], [4.054, 7.762, 0.617], [5.706, 2.567, 2.92], [7.788, 9.129, 6.231], [2.194, 0.49, 8.521], [0.409, 10.642, 2.284], [0.958, 2.338, 2.469], [7.361, 4.083, 1.682], [5.052, 5.513, 1.056], [6.366, 5.692, 6.178], [9.343, 3.108, 3.038], [9.779, 3.652, 5.566], [10.161, 7.816, 2.432], [9.34, 4.154, 10.216], [2.044, 0.267, 10.923], [5.815, 10.765, 7.261], [1.449, 4.933, 10.449], [2.609, 7.416, 9.479], [6.922, 9.487, 3.737], [2.027, 3.173, 8.455], [8.097, 1.419, 1.073], [3.529, 10.166, 1.696], [10.895, 0.964, 7.539], [1.326, 2.632, 5.31], [4.61, 1.407, 8.972], [10.591, 3.452, 7.789], [1.334, 8.256, 1.19], [10.905, 5.811, 8.49], [3.778, 7.008, 6.313], [7.112, 8.899, 10.327], [8.372, 2.572, 8.256], [8.618, 9.462, 1.497], [4.8, 5.725, 3.849], [9.367, 9.411, 4.143], [4.058, 9.619, 9.242], [7.86, 6.942, 4.345], [3.476, 9.434, 6.699], [8.49, 5.197, 7.513], [10.314, 5.316, 1.43], [6.141, 10.68, 1.302], [7.897, 6.833, 1.45], [0.464, 4.939, 3.758], [0.839, 9.293, 9.926], [3.901, 3.907, 10.299], [1.242, 9.903, 4.903], [1.391, 4.966, 6.33], [4.039, 8.6, 3.82], [2.496, 5.851, 1.599], [1.022, 8.018, 7.023], [7.402, 0.281, 9.416], [7.434, 5.776, 10.239], [3.868, 3.669, 4.989], [3.852, 4.586, 7.251], [6.11, 1.873, 5.822], [6.125, 3.66, 7.901], [2.057, 7.106, 3.848], [3.56, 1.52, 6.4], [7.824, 0.977, 3.924], [5.948, 8.038, 2.136], [9.824, 9.847, 8.474], [9.843, 10.697, 10.898], [9.851, 6.72, 5.899]], "Ta": [[10.759, 10.573, 4.049], [2.501, 3.386, 6.639], [5.124, 9.783, 2.786], [3.805, 0.027, 7.668], [9.656, 1.998, 6.744], [10.516, 8.98, 0.785], [4.657, 1.972, 4.524], [8.614, 5.189, 0.789], [0.191, 3.959, 9.568], [7.717, 10.673, 0.249], [7.545, 4.269, 8.89], [0.107, 3.146, 3.914], [4.66, 5.431, 5.711], [10.515, 5.194, 6.668], [7.736, 2.296, 2.654], [8.123, 8.134, 3.011]]}}, "run_times": ["melt and quench on the learned potential PET-MAD-S 1.6, 6 runs (97 to 104 atoms): 7,103 to 10,073 s each on 4 vCPUs (AMD EPYC).", "r²SCAN+rVV10 relaxation in VASP, 6 runs (97 to 104 atoms): 441 to 1,561 s each on 16 vCPUs (AMD EPYC, Intel Xeon).", "r²SCAN response to a field in VASP, 4 runs (97 to 104 atoms): 885 to 1,838 s each on 16 vCPUs (AMD EPYC, Intel Xeon).", "r²SCAN+rVV10 force constants in VASP, 4 runs (97 to 104 atoms): 678 to 905 s each on 16 vCPUs (AMD EPYC).", "r²SCAN+rVV10 elastic constants in VASP, 6 runs (97 to 104 atoms): 747 to 1,213 s each on 16 vCPUs (AMD EPYC, Intel Xeon).", "HSE06 levels in VASP, 4 runs (97 to 104 atoms): 190 to 305 s each on 16 vCPUs (Intel Xeon).", "r²SCAN optical spectrum in VASP, 4 runs (97 to 104 atoms): 444 to 623 s each on 16 vCPUs (Intel Xeon)."]}